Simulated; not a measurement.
{"formula": "AgMg3(CO3)4", "space_group": "C2", "property": "magnetic ground state among collinear orders", "method": {"name": "r²SCAN", "program": "dft", "known_error": "On insulators without a U in our tests, it told rightly whether a magnet has a net moment or is an antiferromagnet in 124 of 135, missed measured ordered moments by 0.4 μB on average, and gave an order to 9 of 22 that really have none. Its competing phases and elements may have used any of our builds. Put on one zero, their energies agreed within 0.13 meV per atom in nine of ten, but about one magnetic run in fifty ended in another state."}, "notes": ["The moments are spins alone, and a site's is that within a sphere whose radius is about 0.4 of its atom's shortest bond.", "A label such as O7 counts that element's sites, in the structure's order."], "caution": "Some of these results are doubtful; see the notes after them.", "values": {"magnetic_order": "antiferromagnetic", "kind_of_order_is_decided_in_this_method": false, "net_moment_μB_per_formula_unit": 0.0, "site_moments_μB": {"Ag": [0.39, -0.39], "O7": [0.09, -0.09], "O4": [0.05, -0.05]}, "list_of_orders": [{"order": "parallel spins", "energy_meV_per_magnetic_atom": 0}, {"order": "the ground state's order (spins opposed in 1/3 of the Ag–Ag pairs at 6.07 Å)", "energy_meV_per_magnetic_atom": 4.7}, {"order": "spins opposed in 2/3 of the Ag–Ag pairs at 6.07 Å", "energy_meV_per_magnetic_atom": 8.7}, {"order": "spins opposed in all of the Ag–Ag pairs at 6.07 Å", "energy_meV_per_magnetic_atom": 11.8}]}, "structure": {"cell": {"a": 7.504, "b": 9.54, "c": 6.069, "beta": 111.6}, "sites": [["Ag", "2a", 0, 0, 0], ["Mg", "2a", 0, 0.4223, 0], ["Mg", "4c", 0.227, 0.7393, 0.5423], ["C", "2b", 0, 0.0073, 0.5], ["C", "2b", 0, 0.4666, 0.5], ["C", "4c", 0.229, 0.697, 0.0447], ["O", "2b", 0, 0.6012, 0.5], ["O", "2b", 0, 0.8742, 0.5], ["O", "4c", 0.0676, 0.3993, 0.3648], ["O", "4c", 0.0816, 0.0755, 0.3805], ["O", "4c", 0.1783, 0.7609, 0.194], ["O", "4c", 0.2044, 0.2629, 0.0923], ["O", "4c", 0.2171, 0.561, 0.0286]], "relaxed_in": "r²SCAN", "starting_structure": "a calculated one from the Alexandria database"}, "ground_state": {"method": "r²SCAN", "program": "dft", "energy_above_hull_meV_per_atom": 22}, "notes_on_the_results": {"notes": ["By their coarse meshes of k-points, the list's energies can be several meV off.", "The crystal's relaxation began in space group R32 with 20 atoms in the primitive cell, and didn't keep that symmetry.", "The magnetic order is undecided, since the states that were compared may fill their orbitals differently. The values are for the one that ends lowest. Spins are opposed in 1/3 of the Ag–Ag pairs at 6.07 Å and in none at 7.50 Å. The spins form alternating (001) layers, 5.6 Å apart.", "This is the lowest state found from 13 collinear starts. The list's distances and energies, per Ag, are from rougher runs with fewer k-points, on one structure from earlier in the search, far from the final one. With the two compared states relaxed and with the full k-points, this state lies 63 meV per Ag below parallel spins. In the list, the state at 0 is a metal.", "This order ends lower than in the list, after a relaxation that shifts atoms by up to 0.26 Å.", "The starting structure's symmetry leaves electrons in a partly filled degenerate level, so strains that split it were tried too, and led to this state. Parallel spins weren't found with it split alike, so the difference between the two isn't a coupling of spins alone.", "The spins lie far apart for so large a coupling. So the final difference probably comes from a distortion or a state that only one of the orders reached.", "Without a U, the gap in r²SCAN of a compound with moments on an open d shell can be several times too narrow."]}}